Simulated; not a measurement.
{"formula": "Rb8I5Br3", "space_group": "R-3m", "property": "Bader charges", "method": {"name": "r²SCAN+rVV10, with Bader's analysis of the density", "program": "our DFT code", "known_error": "In our tests on over 100 crystals, our DFT code's and VASP's mean charges of an element differed by 0.01 e in the median, and by about 0.3 e at most, in perchlorates, where our DFT code's match a calculation with all the electrons."}, "notes": ["A Bader charge is not an oxidation state: in a salt it's usually smaller, and in an alloy it also counts how the atoms share the space.", "Our own script averages the atoms' charges, and gives any maximum of the density on a bond between two like atoms of a non-metal or metalloid to those atoms.", "The values leave out spin–orbit coupling.", "The remaining notes are on the crystal's structure and ground state.", "The gap of a halide in r²SCAN+rVV10 is typically 25 to 35% too narrow, by our tests.", "With spin–orbit coupling a gap in r²SCAN+rVV10 is usually too narrow, so it needn't be nearer the real one than the gap without."], "structure": {"cell": {"a": 10.084, "c": 24.738}, "sites": [["Rb", "6c", 0, 0, 0.2557], ["Rb", "18h", 0.1626, 0.8374, 0.5874], ["I", "3a", 0, 0, 0], ["I", "3b", 0, 0, 0.5], ["I", "9d", 0.5, 0, 0.5], ["Br", "9e", 0.5, 0, 0]], "relaxed_in": "r²SCAN+rVV10", "starting_structure": "a calculated one from the Alexandria database"}, "values": {"mean_charges_e": {"Rb": 0.83, "I": -0.82, "Br": -0.85}, "mean_basin_volumes_Å3": {"Rb": 30.4, "I": 63.0, "Br": 51.1}}, "ground_state": {"method": "r²SCAN+rVV10", "program": "our DFT code", "energy_above_hull_meV_per_atom": 8, "magnetic_order": "none"}, "notes_on_the_results": {"notes": ["The basins leave out 2% of the cell, where the density is under 0.001 electrons per bohr³."]}, "run_times": {"this_property": ["Our DFT code, r²SCAN+rVV10 single point with Bader charges (16 atoms, 4×4×4 k-mesh): 15 s on 16 vCPUs (Intel Xeon)."]}}